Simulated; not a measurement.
{"formula": "MnBr2", "space_group": "R-3m", "property": "refractive index and optical absorption", "method": {"name": "r²SCAN+U+rVV10 by independent particles, moved to HSE06's gap, without excitons, local fields, phonons or spin–orbit coupling", "program": "dft", "known_error": "We have no test on magnets, and in our tests on 54 other crystals with direct gaps over 1.2 eV, it missed the refractive index measured below the gap by 3% on average."}, "notes": ["In a magnet one shift for all transitions is crude, and those within an ion's own shell, which colour many such crystals, are missing. Local fields would lower the index and the absorption most for light polarised perpendicular to its layers. In our tests on four layered semiconductors, that index less the one within the layers was 0.2 to 0.6 too high, so a large birefringence may be half the real one, and a small one many times too small or of the wrong sign.", "The onsets share the error of HSE06's gap. We have no test on such salts of divalent manganese, and in our tests on ten ionic halides without moments, to which it gave 4 to 6 eV, HSE06 was 1.1 to 2.6 eV narrower than the measured band gap.", "The remaining notes are on the crystal's structure and ground state.", "In our tests on five chlorides and bromides, the gap in r²SCAN with a U was up to 1.5 eV too narrow.", "r²SCAN+U+rVV10 can choose the wrong magnetic order, or give one to a crystal that really has none."], "structure": {"cell": {"a": 3.862, "c": 18.772}, "sites": [["Mn", "3a", 0, 0, 0], ["Br", "6c", 0, 0, 0.2525]], "relaxed_in": "r²SCAN+U+rVV10 (U = 1.7 eV on Mn)", "starting_structure": "a calculated one from the Materials Project"}, "values": {"refractive_index_at_long_wavelengths": 1.95, "electronic_permittivity": 3.8, "refractive_index_at_589_nm": 1.99, "refractive_index_at_589_nm_by_polarisation": {"across c": 2.01, "along c": 1.96}, "birefringence_at_long_wavelengths": 0.044, "birefringence_at_589_nm": 0.049, "abbe_number": 30, "onset_of_direct_absorption_at_1_per_μm_eV": 4.94, "onset_above_band_gap_eV": 0.82, "onset_of_direct_absorption_at_10_per_μm_eV": 5.49, "direct_absorption_at_589_nm_per_μm": 0, "efficiency_of_an_ideal_solar_cell_0.5_μm_thick_by_direct_absorption_percent": 0.0}, "ground_state": {"method": "r²SCAN+U+rVV10", "program": "dft", "energy_above_hull_meV_per_atom": 0, "magnetic_order": "antiferromagnetic"}, "notes_on_the_results": {"notes": ["Every transition is moved up by 0.62 eV, which makes the least direct gap 4.29 eV, as in HSE06. The band gap in HSE06 is 4.12 eV, and without phonons nothing is absorbed between the two.", "The transition across r²SCAN+U+rVV10's least direct gap is forbidden or nearly so: its Kane energy 2|p|²/m is under 0.01 eV. The first transition at that point whose mean Kane energy is 1 eV or more lies 1.74 eV higher.", "Direct absorption that is under 1 per μm, but can still matter in a thick piece, begins at the least direct gap of 4.29 eV.", "Some polarisation reaches 1 per μm at 4.88 eV, and at 5.16 eV all of them do, a spread of 0.27 eV. By axis, it is first reached at 5.16 eV across c and 4.88 eV along c.", "Up to 11 eV, the mean ε₂, smoothed, has peaks of 7.5 at 7.5 eV, 5.1 at 8.9 eV and 5.6 at 9.5 eV."]}, "run_times": {"this_property": ["HSE06 single point with band energies (6 atoms, 49 k-points, bands at 4 k-points, spin-polarised): 14 s on 16 vCPUs (AMD EPYC).", "r²SCAN+U+rVV10 single point with independent-particle optics, 2 runs (6 atoms, 256 k-points, spin-polarised): 21 s (1 k-point for the optics, 25 empty bands) and 9.6 min (40 empty bands) on 4 vCPUs (AMD EPYC).", "Together these used 44 vCPU-minutes."]}}